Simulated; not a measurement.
{"material": "amorphous SiO₂/largely crystalline HfO₂ with an oxide layer of 75% Ga and 25% Al", "family": "dipole layers between amorphous silica and largely crystalline hafnia", "design": {"dopant": "Al", "codopant": "Ga", "share": 75}, "added_cations_1e14_per_cm2": {"Al": 1.81, "Ga": 5.44}, "method": "Learned potentials made this structure. NEP89 quenched the two films, and PET-MAD relaxed them, and then, with every mass set to 25 u, melted the middle of the stack at 5000 K, held it at 3200 K for 4.5 ps, cooled it to 1400 K in 9 ps and then to 100 K, and relaxed it. r²SCAN at 500 eV (PAW, Γ point, dipole correction) then relaxed it for up to 12 steps, towards 0.12 eV/Å. Atoms tagged 0 stayed where the potentials put them, and those tagged 2 moved as one body. The undoped stacks' and crystalline oxides' values were calculated beforehand in the DFT code, with the same PAW files. A threshold shift is the vacuum step of a blank, which is the same stack with a layer of HfO₂, less this stack's.", "check_against_measurements": "This method missed its check: for six elements, differences between mean shifts were 0.32 V off, where 0.25 was allowed and predicting no change gives 0.44. That supports a large change's direction, and not its size. The other quantities are unchecked. Measured with Al alone, in other stacks: +40 mV for each 10¹⁴/cm² (Suarez-Segovia et al., IEEE Electron Device Letters), and +0.12 V for 0.56 nm of its oxide (Zheng et al., IEEE Transactions on Electron Devices, 2022). No measured shift was compared for Ga.", "limits": "There is no silicon channel, gate metal or fixed charge, and the layer was put at the interface by hand. The potentials have no explicit long-range electrostatics. PET-MAD's energies favour large dipoles more than r²SCAN's do, so it probably exaggerates differences between layers. The slab's free faces can set its gap. The melt's height is fixed by an assumed volume for each oxide, which the added thickness mostly repeats.", "note": "This is one small glass. Its step scatters from glass to glass by 0.6 to 1.2 V, depending on the layer, so only the mean of many is a prediction. A state's shares are as the DFT code divides it among the atoms, and another division would give other shares.", "zero_of_the_shifts": "The blank only adds HfO₂ to HfO₂, which should shift nothing, yet its vacuum step lies 0.26 ± 0.05 V from that of the stack with no layer, for an unknown cause. So the zero of these shifts is unsure by about that much, and those from the blank were mostly more negative than the measured ones.", "threshold_shift_of_all_cells_V": {"mean": 0.098, "standard_error": 0.073, "cells": 128, "mean_from_the_stack_with_no_layer": 0.363}, "r2SCAN": {"vacuum_step_hafnia_less_silica_eV": -2.015, "slab_gap_eV": 2.74, "highest_filled_state_shares": {"O": 0.94, "Si": 0.06, "Hf": 0.0, "Ga": 0.0, "Al": 0.0}, "lowest_empty_state_shares": {"O": 0.57, "Si": 0.01, "Hf": 0.23, "Ga": 0.18, "Al": 0.01}, "threshold_shift_V": 1.131, "largest_force_left_eV_per_angstrom": 0.118, "dopants": {"Al": {"effective_coordination_number": 4.15, "oxygen_bond_angstrom": 1.787, "share_of_its_oxygens_on_Si": 0.67, "share_of_its_oxygens_on_Hf": 0.56}, "Ga": {"effective_coordination_number": 3.9, "oxygen_bond_angstrom": 1.865, "share_of_its_oxygens_on_Si": 0.18, "share_of_its_oxygens_on_Hf": 0.82}}, "Si_O_Si_bridges": 39, "oxygens_on_one_Si": 17, "O_O_bonds": 0}, "structure_from_the_learned_potentials": {"cell_angstrom": [10.5, 10.5, 29.0], "elements": "O Si O O O O Si O O O Si O O Si O O Si Si Si O O Si O O O Si Si O Si O O O Si O O Si Si O O Si O Si O Si O O O O Si Si O O Si O O Si O O Si O O O O O O O Si O O O Si O O O Hf O O O O O Hf O O Hf O O Hf O O O Hf O O O Hf O O O Hf O Hf O O O O O O O O O O O Hf O O Hf Hf Hf O O Hf O O Hf Hf Hf Hf Hf Hf Hf O O O Hf Hf Hf O O O O O O Hf O Ga O Ga O O O O O O O Al O O O Al O Ga Ga Ga Ga", "tags": "01001000101100110111010010110011010010011000100000010010000101110110111111221222111211221221211221211122211212222211212222212122211111112111121211111111111111111111", "positions_angstrom": [[7.891, 5.193, 6.627], [9.359, 1.754, 10.661], [6.822, 0.282, 8.357], [1.609, 0.13, 8.307], [1.764, 1.746, 10.604], [0.536, 1.276, 6.186], [8.693, 3.921, 7.291], [8.406, 7.182, 8.328], [4.514, 9.123, 12.387], [0.491, 7.145, 8.22], [9.05, 4.639, 10.396], [7.835, 1.789, 10.149], [2.058, 3.404, 5.677], [9.74, 7.282, 9.267], [9.866, 6.043, 10.34], [6.575, 8.668, 10.367], [4.563, 2.6, 8.566], [0.624, 8.198, 14.126], [1.11, 3.093, 15.98], [7.589, 4.97, 11.027], [5.439, 8.671, 8.06], [9.395, 9.342, 11.753], [3.94, 5.146, 5.538], [1.858, 6.798, 5.948], [2.265, 5.111, 9.929], [4.308, 0.776, 6.237], [7.041, 5.46, 12.459], [4.011, 5.329, 14.779], [6.03, 9.64, 9.21], [7.02, 7.79, 6.154], [6.287, 0.656, 12.259], [3.705, 1.11, 12.16], [7.302, 1.797, 8.623], [9.575, 8.609, 10.275], [4.41, 7.724, 5.792], [0.564, 7.515, 6.624], [7.173, 10.441, 13.424], [9.622, 7.086, 5.996], [4.414, 2.258, 5.488], [3.086, 2.366, 11.304], [9.631, 0.476, 11.633], [1.221, 1.483, 9.11], [6.127, 2.892, 8.663], [3.434, 6.524, 6.274], [8.301, 5.576, 13.468], [3.928, 3.719, 7.611], [5.436, 10.142, 5.88], [4.317, 1.161, 7.828], [8.194, 6.815, 6.748], [3.628, 3.622, 6.022], [8.135, 2.38, 7.339], [2.188, 7.939, 13.948], [0.884, 2.815, 6.606], [3.536, 6.479, 7.884], [10.129, 1.404, 9.288], [1.424, 10.497, 6.685], [8.848, 4.271, 8.852], [2.868, 0.084, 5.949], [5.616, 8.594, 6.443], [9.676, 3.3, 11.153], [0.703, 9.109, 6.367], [6.069, 4.234, 13.059], [2.964, 3.534, 12.399], [4.874, 10.453, 10.095], [10.112, 3.799, 6.518], [4.053, 2.734, 10.076], [3.253, 6.154, 9.432], [1.507, 2.741, 8.122], [2.648, 2.955, 15.55], [0.016, 8.656, 12.708], [4.873, 0.114, 11.7], [4.164, 7.068, 10.344], [6.672, 0.803, 19.738], [7.855, 8.357, 15.935], [10.211, 0.546, 21.982], [8.463, 9.93, 21.696], [1.136, 3.034, 17.611], [6.711, 9.608, 23.507], [8.462, 7.206, 21.503], [8.458, 1.956, 21.496], [4.098, 1.637, 16.046], [7.238, 0.578, 16.976], [1.945, 0.569, 17.505], [4.96, 8.46, 23.084], [0.124, 3.489, 19.832], [10.298, 0.631, 19.82], [1.459, 8.462, 23.088], [1.459, 4.684, 21.698], [5.714, 7.813, 17.702], [4.96, 9.931, 21.693], [8.46, 3.207, 23.082], [3.269, 8.254, 19.103], [8.461, 4.681, 21.696], [8.935, 2.465, 17.918], [10.16, 4.447, 18.225], [3.211, 1.915, 23.452], [3.215, 7.166, 23.46], [9.674, 10.498, 17.106], [6.71, 5.795, 21.987], [6.767, 5.438, 15.672], [9.632, 8.442, 16.856], [1.498, 5.471, 18.108], [4.958, 4.683, 21.697], [6.707, 7.167, 23.455], [6.709, 1.915, 23.45], [3.226, 5.904, 19.929], [4.892, 2.643, 17.564], [4.956, 7.208, 21.5], [4.623, 0.08, 17.568], [4.958, 1.957, 21.496], [10.206, 1.914, 23.455], [1.46, 9.932, 21.695], [3.21, 0.546, 21.981], [1.457, 7.21, 21.506], [0.402, 9.376, 15.276], [8.539, 0.602, 18.809], [8.462, 8.46, 23.086], [5.045, 6.332, 16.035], [3.209, 9.608, 23.508], [1.456, 1.959, 21.498], [4.959, 3.207, 23.082], [10.212, 9.606, 23.511], [10.207, 7.164, 23.464], [1.475, 7.076, 19.348], [10.21, 5.797, 21.99], [1.31, 1.96, 19.39], [1.458, 3.21, 23.084], [6.712, 0.544, 21.98], [3.209, 5.798, 21.989], [8.762, 1.533, 15.967], [8.527, 8.792, 18.697], [3.171, 0.566, 19.82], [8.295, 3.434, 15.352], [8.947, 5.532, 15.347], [4.954, 6.958, 19.292], [4.862, 1.629, 19.242], [6.709, 4.356, 23.51], [9.1, 6.133, 17.343], [6.799, 6.257, 19.806], [5.159, 2.642, 14.725], [6.034, 10.094, 14.558], [10.209, 4.355, 23.512], [6.256, 9.352, 16.43], [3.208, 4.356, 23.512], [6.623, 3.757, 14.781], [0.377, 1.721, 15.434], [8.419, 7.17, 19.557], [8.208, 0.91, 14.187], [10.243, 7.094, 14.984], [0.131, 4.37, 15.824], [2.97, 0.074, 15.085], [8.016, 9.253, 12.657], [3.178, 3.023, 19.459], [10.064, 6.181, 19.766], [1.317, 0.224, 15.869], [4.44, 5.548, 17.804], [0.803, 8.3, 18.029], [4.649, 8.205, 15.44], [5.378, 7.806, 11.324], [6.094, 6.734, 12.442], [3.073, 4.561, 18.555], [3.638, 9.021, 14.134], [4.184, 4.0, 13.59], [3.049, 9.857, 18.344]]}, "structure_after_r2SCAN": {"cell_angstrom": [10.5, 10.5, 29.0], "elements": "O Si O O O O Si O O O Si O O Si O O Si Si Si O O Si O O O Si Si O Si O O O Si O O Si Si O O Si O Si O Si O O O O Si Si O O Si O O Si O O Si O O O O O O O Si O O O Si O O O Hf O O O O O Hf O O Hf O O Hf O O O Hf O O O Hf O O O Hf O Hf O O O O O O O O O O O Hf O O Hf Hf Hf O O Hf O O Hf Hf Hf Hf Hf Hf Hf O O O Hf Hf Hf O O O O O O Hf O Ga O Ga O O O O O O O Al O O O Al O Ga Ga Ga Ga", "tags": "01001000101100110111010010110011010010011000100000010010000101110110111111221222111211221221211221211122211212222211212222212122211111112111121211111111111111111111", "positions_angstrom": [[7.891, 5.193, 6.627], [9.366, 1.75, 10.652], [6.822, 0.282, 8.357], [1.609, 0.13, 8.307], [1.763, 1.718, 10.612], [0.536, 1.276, 6.186], [8.693, 3.921, 7.291], [8.406, 7.182, 8.328], [4.686, 9.007, 12.346], [0.491, 7.145, 8.22], [9.087, 4.644, 10.376], [7.839, 1.78, 10.152], [2.058, 3.404, 5.677], [9.74, 7.282, 9.267], [9.904, 6.047, 10.339], [6.662, 8.695, 10.344], [4.563, 2.6, 8.566], [0.882, 7.931, 13.846], [1.567, 2.755, 15.679], [7.602, 5.004, 10.913], [5.439, 8.671, 8.06], [9.444, 9.323, 11.721], [3.94, 5.146, 5.538], [1.858, 6.798, 5.948], [2.355, 5.101, 9.96], [4.308, 0.776, 6.237], [7.179, 5.4, 12.406], [4.217, 5.105, 14.752], [6.03, 9.64, 9.21], [7.02, 7.79, 6.154], [6.287, 0.618, 12.217], [3.694, 0.977, 12.146], [7.302, 1.797, 8.623], [9.57, 8.622, 10.236], [4.41, 7.724, 5.792], [0.564, 7.515, 6.624], [7.225, 10.472, 13.363], [9.622, 7.086, 5.996], [4.414, 2.258, 5.488], [3.112, 2.28, 11.31], [9.668, 0.458, 11.611], [1.221, 1.483, 9.11], [6.127, 2.892, 8.663], [3.434, 6.524, 6.274], [8.545, 5.366, 13.293], [3.928, 3.719, 7.611], [5.436, 10.142, 5.88], [4.317, 1.161, 7.828], [8.194, 6.815, 6.748], [3.628, 3.622, 6.022], [8.135, 2.38, 7.339], [2.427, 7.656, 13.563], [0.884, 2.815, 6.606], [3.536, 6.479, 7.884], [10.127, 1.418, 9.275], [1.424, 10.497, 6.685], [8.848, 4.271, 8.852], [2.868, 0.084, 5.949], [5.616, 8.594, 6.443], [9.678, 3.296, 11.153], [0.703, 9.109, 6.367], [6.24, 4.158, 12.963], [3.076, 3.434, 12.418], [4.845, 10.394, 10.073], [10.112, 3.799, 6.518], [4.071, 2.655, 10.083], [3.362, 6.108, 9.437], [1.507, 2.741, 8.122], [3.091, 2.546, 15.211], [0.093, 8.56, 12.591], [4.885, 0.019, 11.672], [4.4, 6.912, 10.321], [7.172, 0.363, 19.488], [8.274, 8.113, 15.672], [10.74, 0.11, 21.699], [8.993, 9.494, 21.412], [1.635, 2.664, 17.315], [7.241, 9.172, 23.224], [8.991, 6.77, 21.22], [8.988, 1.521, 21.213], [4.604, 1.139, 15.678], [7.776, 0.181, 16.842], [2.346, 0.201, 17.41], [5.49, 8.024, 22.801], [0.645, 3.097, 19.542], [10.827, 0.235, 19.558], [1.989, 8.026, 22.805], [1.989, 4.248, 21.415], [6.184, 7.472, 17.479], [5.489, 9.495, 21.41], [8.989, 2.772, 22.799], [3.754, 7.834, 18.828], [8.99, 4.245, 21.412], [9.405, 2.141, 17.69], [10.65, 4.041, 17.96], [3.741, 1.479, 23.168], [3.744, 6.73, 23.177], [10.233, 10.184, 16.852], [7.24, 5.359, 21.704], [7.154, 5.14, 15.473], [10.075, 8.065, 16.587], [2.017, 5.076, 17.821], [5.487, 4.247, 21.413], [7.236, 6.731, 23.172], [7.239, 1.48, 23.166], [3.728, 5.483, 19.657], [5.37, 2.16, 17.217], [5.486, 6.772, 21.217], [5.072, -0.345, 17.35], [5.487, 1.521, 21.212], [10.736, 1.478, 23.171], [1.989, 9.496, 21.412], [3.739, 0.11, 21.698], [1.986, 6.774, 21.222], [0.768, 9.02, 15.07], [9.047, 0.161, 18.612], [8.991, 8.024, 22.803], [5.465, 6.051, 15.816], [3.738, 9.172, 23.225], [1.986, 1.523, 21.215], [5.488, 2.772, 22.798], [10.741, 9.17, 23.228], [10.737, 6.728, 23.181], [1.979, 6.67, 19.053], [10.739, 5.362, 21.706], [1.848, 1.562, 19.106], [1.988, 2.774, 22.801], [7.241, 0.108, 21.697], [3.738, 5.362, 21.705], [9.172, 1.285, 15.813], [9.026, 8.43, 18.458], [3.712, 0.147, 19.576], [8.676, 3.193, 15.203], [9.314, 5.211, 15.121], [5.458, 6.541, 19.046], [5.369, 1.205, 18.929], [7.239, 3.92, 23.226], [9.527, 5.849, 17.117], [7.318, 5.841, 19.519], [5.526, 2.41, 14.478], [6.121, 10.206, 14.617], [10.739, 3.919, 23.228], [6.67, 9.033, 16.265], [3.738, 3.92, 23.228], [7.024, 3.459, 14.504], [0.747, 1.397, 15.214], [8.934, 6.732, 19.219], [8.269, 0.96, 14.063], [10.586, 6.773, 14.712], [0.565, 4.032, 15.576], [3.206, -0.322, 15.024], [8.074, 9.251, 12.663], [3.707, 2.618, 19.149], [10.582, 5.764, 19.482], [1.522, -0.124, 15.862], [4.987, 5.151, 17.574], [1.279, 7.906, 17.743], [5.066, 7.941, 15.207], [5.57, 7.71, 11.297], [6.316, 6.734, 12.501], [3.587, 4.161, 18.248], [3.836, 8.688, 14.041], [4.349, 3.718, 13.629], [3.488, 9.45, 18.109]]}, "run_times": ["melt and quench of 2 cells with the learned potential PET-MAD, 64 runs (164 atoms): 2,758 to 4,999 s each on 4 vCPUs (AMD EPYC, Intel Xeon).", "r²SCAN relaxation, 128 runs (164 atoms): 114 to 558 s each on 16 vCPUs (AMD EPYC, Intel Xeon).", "HSE06 single point, 4 runs (164 atoms): 427 to 525 s each on 16 vCPUs (AMD EPYC)."]}